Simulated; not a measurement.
{"formula": "NiB2S4O16", "space_group": "C2/c", "property": "electronic permittivity and Born charges", "method": {"name": "HSE06 perturbation theory, with the ions held, on the structure from r²SCAN+U (U = 2.4 eV on Ni), in its magnetic order", "program": "dft", "known_error": "In our tests of HSE06 on 15 magnetic insulators, beside four in which it gave no value or didn't finish, the electronic permittivity was typically 6% from the measured one, and no crystal's mean error was much over 10%, except in two compounds of Eu, whose values were 20 and 51% too high."}, "notes": ["The indices and the reflectance, at normal incidence, hold well below the gap and above the vibrations, and the polarisability is by Clausius and Mossotti's relation. A single permittivity is a mean over directions, and the single index and the reflectance follow from the mean electronic permittivity. The principal indices are listed lowest first, and the birefringence is their spread.", "Tensors have x along a and y in the plane of a and b, and a Born tensor is that of the atom at its site's listed position, with a row for each direction of the field. An element's sites are numbered in the structure's order.", "The structure's stability wasn't tested in HSE06.", "The remaining notes are on the crystal's structure and ground state.", "In our tests on oxides of divalent Mn or Ni, the gap in r²SCAN with a U was mostly too narrow, by up to 1.8 eV.", "r²SCAN+U can choose the wrong magnetic order, or give one to a crystal that really has none."], "caution": "The crystal's structure or ground state is in some doubt; see the notes after the results.", "structure": {"cell": {"a": 17.352, "b": 5.306, "c": 14.43, "beta": 125.8}, "sites": [["Ni", "4e", 0, 0.0917, 0.25], ["B", "8f", 0.2317, 0.2249, 0.1249], ["S", "8f", 0.1308, 0.0733, 0.6685], ["S", "8f", 0.1339, 0.4149, 0.9066], ["O", "8f", 0.0753, 0.289, 0.6092], ["O", "8f", 0.0767, 0.3628, 0.3737], ["O", "8f", 0.0852, 0.1767, 0.8709], ["O", "8f", 0.0938, 0.1043, 0.21], ["O", "8f", 0.15, 0.072, 0.0923], ["O", "8f", 0.1956, 0.447, 0.8641], ["O", "8f", 0.2036, 0.4196, 0.0366], ["O", "8f", 0.2333, 0.1431, 0.7693]], "relaxed_in": "r²SCAN+U (U = 2.4 eV on Ni)", "starting_structure": "a calculated one from the Open Quantum Materials Database"}, "values": {"electronic_permittivity": 2.46, "refractive_index": 1.57, "principal_refractive_indices": [1.559, 1.565, 1.585], "birefringence": 0.026, "reflectance_below_the_gap": 0.049, "electronic_polarisability_Å3_per_formula_unit": 21.1, "electronic_permittivity_tensor": [[2.51, 0, -0.02], [0, 2.43, 0], [-0.02, 0, 2.45]], "born_charges_e": [{"site": "Ni", "mean": 2.5, "tensor": [[2.66, 0, 0.27], [0, 2.68, 0], [0.11, 0, 2.17]]}, {"site": "B", "mean": 2.72, "tensor": [[2.89, 0.1, 0.32], [0.29, 2.34, 0.33], [-0.83, -0.4, 2.94]]}, {"site": "S1", "mean": 3.67, "tensor": [[4.05, -0.04, -0.61], [-0.11, 3.41, 0.41], [0.13, 0.07, 3.56]]}, {"site": "S2", "mean": 3.84, "tensor": [[3.81, 0.09, -0.17], [-0.37, 3.77, -0.31], [0.32, -0.1, 3.92]]}, {"site": "O1", "mean": -1.03, "tensor": [[-0.95, 0.17, -0.05], [0.14, -1.17, 0.24], [-0.12, 0.28, -0.97]]}, {"site": "O2", "mean": -1.37, "tensor": [[-1.05, -0.54, -0.26], [-0.56, -1.94, -0.54], [-0.32, -0.6, -1.11]]}, {"site": "O3", "mean": -1.37, "tensor": [[-1.08, -0.52, -0.22], [-0.39, -1.81, -0.42], [-0.32, -0.62, -1.21]]}, {"site": "O4", "mean": -1.38, "tensor": [[-2.06, 0.69, 0.51], [0.43, -1.18, -0.17], [0.29, -0.22, -0.9]]}, {"site": "O5", "mean": -1.61, "tensor": [[-2.24, -1.07, 0.4], [-0.97, -1.44, 0.22], [0.63, 0.44, -1.13]]}, {"site": "O6", "mean": -1.54, "tensor": [[-2.62, 0.42, 0.29], [0.35, -1.02, 0], [0.45, 0.05, -0.98]]}, {"site": "O7", "mean": -1.61, "tensor": [[-0.88, -0.05, 0.01], [-0.02, -1.11, 0.49], [0.06, 0.68, -2.84]]}, {"site": "O8", "mean": -1.58, "tensor": [[-1.2, -0.1, -0.35], [-0.19, -1.18, -0.87], [-0.35, -0.67, -2.36]]}]}, "ground_state": {"method": "r²SCAN+U", "program": "dft", "energy_above_hull_meV_per_atom": 0, "magnetic_order": "ferromagnetic", "kind_of_order_is_decided_in_this_method": false}, "notes_on_the_results": {"notes": ["The remaining notes are on the crystal's structure and ground state.", "The magnetic order is undecided, since the lowest states are too close to rank with confidence.", "The gap depends on the order: in r²SCAN+U and on the same k-points, another state, with opposed spins and no net moment, has a gap that is 0.12 eV wider."]}, "run_times": {"this_property": ["HSE06 single point (46 atoms, 5 k-points, spin-polarised): 23 s on 16 vCPUs (AMD EPYC).", "HSE06 DFPT permittivity and Born charges with their ground state (46 atoms, 5 k-points, further k-points of its own for the field's response, spin-polarised): 5.0 min on 32 vCPUs (Intel Xeon).", "Together these used 2.8 vCPU-hours."]}}